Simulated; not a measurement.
{"formula": "Ge0.933Cr0.067Te", "space_group": "R3m", "property": "random alloy", "of": {"alloy": "Ge1-xCrxTe", "x": 0.067}, "method": {"name": "r²SCAN+rVV10 on a special quasirandom cell of 60 atoms, at 0 K and without the entropy of mixing", "program": "Our DFT code, and icet 4.0 for the arrangement", "known_error": "We have no test on such alloys, and in our tests on eight alloys of two metals, the mixing energy missed the measured or fitted one by 17 meV per atom on average, and by 48 in Cu–Au."}, "notes": ["In our tests two codes' mixing energies differed by up to 1.3 meV per atom, which here would be 0.04 eV in the interaction parameter.", "The cell's spins were started in the ferromagnetic order that was found for CrTe. No other start was tried, so a lower state may exist, and a real alloy's spins may be disordered. The mixing energy is taken from each end member's own lowest state, which for GeTe has no moments.", "In our tests on metals, r²SCAN made strong magnets' moments 14% too large on average, and gave moments to many that have no magnetic order, which can also shift a mixing energy.", "Without a U, r²SCAN's gap in a compound with moments on an open d shell can be several times too narrow, or missing.", "The cell holds only 2 Cr atoms, so it is a rough stand-in for a random alloy.", "The distances are means over each shared site's 6 nearest atoms."], "values": {"mixing_energy_meV_per_atom": 15.6, "interaction_parameter_eV_per_shared_site": 0.501, "formation_energy_eV_per_atom": -0.05, "net_spin_moment_μB_per_atom": 0.13, "mean_sizes_of_spin_moments_in_atomic_spheres_μB": {"Cr": 3.75}, "density_g_per_cm3": 6.2, "volume_Å3_per_atom": 26.63, "volume_above_vegards_law_percent": -0.9, "mean_nearest_neighbour_distances_Å": {"Ge–Te": 3.0, "Cr–Te": 2.9}}, "structure": {"cell": {"a": 4.164, "c": 10.641}, "sites": [[{"Ge": 0.933, "Cr": 0.067}, "3a", 0, 0, 0], ["Te", "3a", 0, 0, 0.4731]], "relaxed_in": "r²SCAN+rVV10", "starting_structure": "one between the relaxed GeTe and CrTe, both begun in the structure of GeTe, which is a calculated one from the Materials Project"}, "ground_state": {"method": "r²SCAN+rVV10", "program": "our DFT code", "energy_above_hull_meV_per_atom": 56}, "repeats": [{"of": "a random alloy's supercell", "report": ["VASP and our DFT code each calculated the alloy's cell and its end members' again in r²SCAN+rVV10, with the atoms held. The cell had fewer k-points than for its values, whose error the two codes share.", "VASP's mixing energy is 0.2 meV per atom lower, and its forces on the cell differ by up to 0.02 eV/Å.", "The cell's net moment is 8.0 μB in VASP, and 8.0 in our DFT code."], "run_times": {"this_calculation": ["Our DFT code, r²SCAN+rVV10 single point (60 atoms, 36 k-points, spin-polarised): 4.5 min on 16 vCPUs (AMD EPYC).", "Our DFT code, r²SCAN+rVV10 single point (2 atoms, 17×17×17 k-mesh, spin-polarised): 11 s on 4 vCPUs (AMD EPYC).", "Our DFT code, r²SCAN+rVV10 single point (2 atoms, 9×9×9 k-mesh): 7 s on 4 vCPUs (AMD EPYC)."]}}], "notes_on_the_results": {"notes": ["The cell has no gap in r²SCAN+rVV10, so HSE06 wasn't run.", "Among measured and predicted phases the hull is of GeTe (R-3m), CrGeTe3 (R-3) and Ge, and lies 40 meV per atom below the end members in this structure, from which the mixing energy is taken.", "The mixing energy takes the end members on the cell's own k-points, and would be 16.8 meV per atom with them on their usual meshes. In our tests on small cells of metals, the k-points left errors of up to 4 meV per atom in the mixing energy.", "The structure is the supercell's average, in GeTe's symmetry, and the atoms lie up to 0.21 Å from its sites. A learned potential took the relaxation's first steps, and DFT finished it.", "The formation energy is relative to diamond Ge, antiferromagnetic bcc Cr and trigonal Te."]}, "run_times": {"this_property": ["Our DFT code, r²SCAN+rVV10 single point, 3 runs (2 atoms): from 4 s (196 k-points, spin-polarised) to 39 s (1,920 k-points) on 4 vCPUs, summing to 48 s.", "Our DFT code, r²SCAN+rVV10 relaxation, 2 runs (2 atoms): 7 s (7×7×7 k-mesh, 8 steps) and 7 s (9×9×9 k-mesh, 6 steps) on 4 vCPUs (Intel Xeon 6975P-C).", "Our DFT code, r²SCAN+rVV10 single point with band energies, 3 runs (2 atoms, 432 k-points): from 7 s (bands at 11 k-points) to 11 s (bands at 249 k-points) on 4 vCPUs, summing to 26 s.", "Our DFT code, r²SCAN+rVV10+SOC single point with band energies (2 atoms, 6×6×6 k-mesh, bands at 10 k-points): 8 s on 4 vCPUs (Intel Xeon Platinum 8259CL).", "The learned potential PET-OMat, first guess at the structure, which DFT may not use (2 atoms): 7 s on 4 vCPUs (AMD EPYC).", "Our DFT code, r²SCAN+rVV10 single point, 9 runs (spin-polarised): from 6 s (2 atoms, 6×6×6 k-mesh) to 49 s (2 atoms, 1,920 k-points) on 4 vCPUs, summing to 2.1 min.", "Our DFT code, r²SCAN+rVV10 single point, 5 runs (spin-polarised): from 6 s (8 atoms, 432 k-points, light settings) to 7.9 min (60 atoms, 64 k-points) on 16 vCPUs (AMD EPYC), summing to 8.4 min.", "Our DFT code, r²SCAN+rVV10 relaxation, 9 runs (spin-polarised): from 6 s (2 atoms, 17×17×17 k-mesh, 2 steps) to 11 min (60 atoms, 36 k-points, 6 steps) on 16 vCPUs (AMD EPYC), summing to 14 min.", "Our DFT code, r²SCAN+rVV10 relaxation, 2 runs (2 atoms, spin-polarised): 12 s (9×9×9 k-mesh, 2 steps) and 14 s (8×8×8 k-mesh, 6 steps) on 4 vCPUs (AMD EPYC).", "Our DFT code, r²SCAN+rVV10 single point with band energies, 2 runs (2 atoms, 17×17×17 k-mesh, spin-polarised): 13 s (bands at 145 k-points) and 16 s (bands at 5 k-points) on 4 vCPUs.", "The learned potential PET-OMat, relaxations of the shaken end members, with the choice of their supercell (60 atoms): 25 s on 4 vCPUs (AMD EPYC).", "icet and the learned potential PET-OMat, search for a special quasirandom structure, and its relaxation to start DFT from (60 atoms): 41 s on 4 vCPUs (AMD EPYC).", "Together these used 6.3 vCPU-hours.", "Of these, the runs added for a random alloy's supercell (methods run: r²SCAN+rVV10, a learned potential) used 6.3 vCPU-hours.", "A calculation may also rest on runs that weren't added for it.", "Its runs, timed or not, include those on its pure end members."]}}